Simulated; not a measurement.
{"formula": "ErCoC", "space_group": "P4_2/mmc", "property": "orbital make-up of the electronic states", "method": {"name": "r²SCAN, with Löwdin's projections of the states", "program": "our DFT code", "known_error": "In our tests on 61 crystals, our DFT code and VASP agreed within 0.05 eV on a centre and 1 point on a share nine times in ten, but another choice of orbitals often changes a share by 10 to 60% of itself, and typically moves a centre by 0.1 eV, or by 0.3 for an early metal's d and 0.7 for a metal's p."}, "notes": ["Our DFT code projects the states on free atoms' orbitals, made orthogonal by Löwdin's method, and our own script averages over energy, so counts and shares are approximate.", "A shell's centre is the mean energy of the middle 80% of its filled states, over all its element's atoms, and its marks are the means around their 10% and 90% points. Its count includes its share of the bonds, so a formally empty shell has one too.", "Energies are from the Fermi level, and states are counted down to −12 eV, or −17 for Er 5d and C 2p. A shell may have gaps between its marks, so its centre is a mean and needn't be a level. Weight in a distant band can pull a mark far out, and the centre too.", "Densities of states are of both spins, and are converged to about 5%, except beside narrow peaks and in dips. Those at the Fermi level are averaged over about 0.1 eV, so beside a steep edge they take in its tail.", "The rest of the states lies in shells that aren't named, such as most elements' outer s, or in no orbital, as between the atoms. Most metals' empty p shells aren't projected on, so their neighbours' counts and shares take in part of that weight.", "The d shell of Er is wide enough to take in part of the neighbours' states, so its weight in the filled states and at the Fermi level can be too high.", "The remaining notes are on the crystal's structure and ground state.", "Er is calculated as trivalent, with its 4f electrons held in the core, so their moment and levels are left out. Its PAW file is pslibrary's, regenerated with an added f projector that was set by agreement with VASP.", "r²SCAN can give a metal moments that are too large, or that the real one lacks, and can choose the wrong order."], "structure": {"cell": {"a": 3.612, "c": 6.781}, "sites": [["Er", "2e", 0, 0, 0.25], ["Co", "2b", 0.5, 0.5, 0], ["C", "2c", 0, 0.5, 0]], "relaxed_in": "r²SCAN", "starting_structure": "a calculated one from the Materials Project"}, "values": {"filled_shells": {"Er 5d": {"electrons_per_atom": 2.1, "centre_eV": null, "lower_mark_eV": null, "upper_mark_eV": -0.7}, "Co 3d": {"electrons_per_atom": 7.6, "centre_eV": -2.55, "lower_mark_eV": -4.7, "upper_mark_eV": -1.0}, "C 2p": {"electrons_per_atom": 3.4, "centre_eV": -3.45, "lower_mark_eV": -5.4, "upper_mark_eV": -1.4}}, "states_at_the_fermi_level_per_eV_per_atom": 0.27, "mean_states_per_eV_per_atom_in_ranges_from_the_fermi_level": {"−1.5 to 0 eV": 0.58, "−0.3 to 0 eV": 0.34, "0 to 0.3 eV": 0.34, "0 to 1.5 eV": 0.53}, "shares_at_the_fermi_level_percent": {"Co 3d": 74, "C 2p": 11, "Er 5d": 11, "the rest": 4}, "states_at_the_fermi_level_per_eV_per_atom_of_its_element": {"Er 5d": 0.088, "Co 3d": 0.59, "C 2p": 0.092}}, "ground_state": {"method": "r²SCAN", "program": "our DFT code", "energy_above_hull_meV_per_atom": 0, "magnetic_order_without_4f_moments": "antiferromagnetic"}, "notes_on_the_results": {"notes": ["Part of Er 5d lies far down, among the s bands, which pull its lower mark down to −9.0 eV, and can pull its centre too, which comes out at −2.99 eV, so neither is given as a value.", "Within 1.5 eV of the Fermi level the density of states, per eV and atom and averaged over about 0.1 eV, is highest (1.21) at the lower end of that range. Within 1.5 eV of the Fermi level it is lowest (0.25) at +0.05 eV."]}, "run_times": {"this_property": ["Our DFT code, r²SCAN single point with density of states (24 atoms, 6×6×6 k-mesh, 11×11×11 k-mesh for the density of states, spin-polarised): 93 s on 16 vCPUs (AMD EPYC)."]}}